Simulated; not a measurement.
{"formula": "HfTi2ZnN", "space_group": "P4/mmm", "property": "magnetic ground state among collinear orders", "method": {"name": "r²SCAN", "program": "dft", "known_error": "On metals with no moment on V to Ni or in an f shell in our tests, it told rightly whether a magnet has a net moment or is an antiferromagnet in 4 of 7, gave moments to 7 of 18 that have no magnetic order, and made weak magnets' moments several times too large. Its competing phases and elements may have used any of our builds. Put on one zero, their energies agreed within 0.13 meV per atom in nine of ten, but about one magnetic run in fifty ended in another state."}, "notes": ["The moments are spins alone, and a site's is that within a sphere whose radius is about 0.4 of its atom's shortest bond.", "The values with spin–orbit coupling rest on a further run, with no atom moved and the spins started along c. All the others leave it out.", "The polarisation is averaged over about 0.1 eV."], "caution": "Some of these results are doubtful; see the notes after them.", "values": {"magnetic_order": "ferromagnetic", "kind_of_order_is_decided_in_this_method": false, "net_moment_μB_per_formula_unit": 0.9, "magnetisation_T": 0.14, "site_moments_μB": {"Hf": 0.04, "Ti": 0.25}, "spin_polarisation_at_fermi_level_percent": 9, "with_spin_orbit": {"sizes_of_spin_moments_μB": {"Ti": 0.26}, "net_spin_moment_μB_per_formula_unit": 0.97}, "without_it_on_the_same_k_points": {"sizes_of_spin_moments_μB": {"Ti": 0.26}, "net_spin_moment_μB_per_formula_unit": 0.97}, "list_of_orders": [{"order": "parallel spins", "energy_meV_per_magnetic_atom": 0}, {"order": "spins opposed in all of the Ti–Ti pairs at 4.40 Å", "energy_meV_per_magnetic_atom": 3.8}, {"order": "no moments", "energy_meV_per_magnetic_atom": 11.4}]}, "structure": {"cell": {"a": 4.086, "c": 4.4}, "sites": [["Hf", "1a", 0, 0, 0], ["Ti", "2e", 0, 0.5, 0.5], ["Zn", "1c", 0.5, 0.5, 0], ["N", "1b", 0, 0, 0.5]], "relaxed_in": "r²SCAN", "starting_structure": "a calculated one from the Alexandria database"}, "ground_state": {"method": "r²SCAN", "program": "dft", "energy_above_hull_meV_per_atom": 67}, "notes_on_the_results": {"notes": ["By their coarse meshes of k-points, the list's energies can be several meV off.", "The magnetic order is undecided, since the lowest states are too close to rank with confidence. One of them has opposed spins and no net moment, and the values are for another. The pairs that N bridges at over 140° are Ti–N–Ti at 4.09 Å (180°). DFT often gives a metal weak moments that the real one lacks, so this one's may not be real.", "This is the lowest state found from seven collinear starts. The list's distances and energies, per Ti, are from rougher runs with fewer k-points, on the structure relaxed from parallel spins. With the two compared states relaxed and with the full k-points, the best other state lies 1.0 meV per Ti higher."]}}